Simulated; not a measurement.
{"subject": "Segregation of P in place of Ti to the coincidence interface of C54 TiSi2(001) with N-terminated TiN(111)", "series": ["Guests in place of Ti at the coincidence interface of C54 TiSi2(001) with N-terminated TiN(111), in which the guest changes", "P in place of Ti at the interfaces of TiSi2 (C54), in which the other material or the faces that meet changes"], "method": "Plane-wave PAW r²SCAN, at a cutoff of 510 eV, with no spin–orbit coupling, zero-point energy or entropy. The periodic cell has 253 sites and one guest for every 1.38 nm² of the interface, 12.6 Å from its images. Its size is fixed, and its second interface, whose atoms are held, is 11.9 Å away across the TiSi2. The learned potential PET-MAD proposed forms at the interface from 65 starts. r²SCAN relaxed 8 of those forms, mostly the likeliest to be lowest. The perfect crystal, in a cell of 96 sites, was searched likewise. Throughout, the perfect crystal included, the guest replaces one Ti atom. It may prefer another sort of site, which isn't compared here. A guest beside a vacancy wasn't tried, and a large one may lie lower there. Nor was it tried on the sites of the TiN or inside that, where it may lie lower. Relaxations ran to 0.015 eV/Å, looser than the program's default, on 4 k-points with a Gaussian smearing of 0.25 eV. Each energy is a single point on 21 k-points, at a smearing of 0.15 eV, with a search for lower electronic states, extrapolated to no smearing. In those the program solves a few k-points and interpolates to the rest, which isn't its default, and the search's trials take a coarser mesh. The other cells' meshes are about as dense. The other methods are such single points on r²SCAN's lowest structures, scaled to their own volume of TiSi2: PBEsol (480 eV, lengths × 0.996) and RPBE (480 eV, lengths × 1.0114). Neighbours are an element's atoms up to 1.25 times as far as its nearest. A segregation energy is a form's energy less that of the guest's lowest form in the perfect crystal, so a negative one means that the interface binds it. Whether the guest would dissolve or precipitate isn't tested.", "known_errors": "In our tests on 6 cases at interfaces, twice the area moved the lowest segregation energy by 0.04 eV on average (8% of the mean size, and at most 0.11 eV), and the change in the work of separation by 0.07 eV on average (8% of the mean size, and at most 0.18 eV). Harder searches on other potentials found a form over 0.05 eV lower, in the bulk or at the interface, in none of 20 random cases, and on the faces in 4 of 20. None of those tests had a compound wire or SiO2. ", "lab_check": "Too few measurements could be compared to pass or fail our segregation energies at interfaces. Against the only one, a loosely measured enthalpy at Al's interface with Al₂O₃, r²SCAN bound the guest too weakly, by 57% of the measured size.", "clean_interface": {"method": "r²SCAN", "surface_cells_of_wire_and_partner": [7, 19], "angle_between_their_shortest_lattice_vectors_deg": 4.2, "wire_strain_percent": 0, "partner_principal_strains_percent": [-3.1, -3.6], "wire_thickness_A": 11.9, "partner_thickness_A": 9.1, "wire_atoms_in_a_full_layer": 21, "wire_atoms_added_at_the_interface": -6, "wires_outer_layers": [{"atoms": 15, "spacing_from_the_partners_first_layer_A": 1.25}], "pairs_across_the_interface": {"Si-N": {"shortest_A": 1.71, "within_2.18_A": {"pairs_per_nm2": 8.7, "mean_A": 1.79}}, "Si-Ti": {"shortest_A": 2.63, "within_3.25_A": {"pairs_per_nm2": 7.3, "mean_A": 2.9}}, "Ti-N": {"shortest_A": 1.96, "within_2.77_A": {"pairs_per_nm2": 17.4, "mean_A": 2.04}}, "Ti-Ti": {"shortest_A": 2.81, "within_3.84_A": {"pairs_per_nm2": 17.4, "mean_A": 2.94}}}, "parted_face": "The faces keep the interface's own arrangement or number of atoms, so they aren't both perfect.", "work_of_adhesion_against_a_perfect_face_J_m2": 3.46, "work_of_parting_one_layer_within_the_wire_J_m2": 2.88, "doubts": ["Some of these results are doubtful; see the notes after them."], "found_by": "learned potentials' searches over translations and the number of the wire's formula units, with the lowest forms relaxed in r²SCAN. The orientation and termination were chosen, and the interface was kept sharp.", "antisites": "The clean interface already has Ti on a site of the crystal's Si (0.5 Å from the plane) and Si on sites of the crystal's Ti (2.7 to 3.0 Å from the plane). Sites here are named by their atoms in the clean cell. So a guest or vacancy in such an atom's place is really on the other sublattice, and its binding includes that antisite's removal, while the other element in its place restores the crystal's order.", "notes_on_the_results": {"doubts": ["At this strain the bare N-terminated face is metastable. "]}}, "in_the_perfect_crystal": [{"form": "in place of Ti", "r²SCAN": {"site_without_the_guest": {"neighbours": "10 Si at a mean 2.67 Å and 4 Ti at a mean 3.19 Å", "Voronoi_volume_A3": 14.0}, "guest_off_that_site_A": 0.76, "guest_to_neighbours_A": {"Si": [2.21, 2.21], "Ti": [2.7, 2.73]}, "guest_Voronoi_volume_A3": 15.2, "largest_move_of_the_host_A": 0.27, "guest_Bader_charge_e": -1.4}}], "at_the_interface": [{"form": "in place of Ti, 1.5 Å from the plane", "such_places_per_nm2": 0.73, "r²SCAN": {"site_without_the_guest": {"neighbours": "3 N at a mean 2.02 Å and 3 Si at a mean 2.73 Å", "Voronoi_volume_A3": 12.8}, "guest_off_that_site_A": 1.06, "guest_to_neighbours_A": {"Si": [2.22, 2.22], "Ti": [2.51, 2.52, 3.05], "N": [2.58, 2.95, 3.04]}, "guest_Voronoi_volume_A3": 14.9, "largest_move_of_the_host_A": 0.5, "guest_Bader_charge_e": -1.43, "segregation_energy_eV": -1.88}}, {"form": "off its site, 1.7 Å from the plane, with one Ti site left empty 2.8 Å away", "such_places_per_nm2": 0.73, "r²SCAN": {"site_without_the_guest": {"neighbours": "10 Si at a mean 2.63 Å and 2 Ti at a mean 3.21 Å", "Voronoi_volume_A3": 13.9}, "guest_off_that_site_A": 2.82, "guest_to_neighbours_A": {"Si": [2.16, 2.25, 2.3], "Ti": [2.51, 2.58], "N": [2.79, 2.87, 3.41, 3.48]}, "guest_Voronoi_volume_A3": 13.8, "largest_move_of_the_host_A": 0.56, "guest_Bader_charge_e": -1.71, "segregation_energy_eV": -1.78}}, {"form": "off its site, 1.4 Å from the plane, with one Ti site left empty 2.1 Å away", "such_places_per_nm2": 0.73, "r²SCAN": {"site_without_the_guest": {"neighbours": "3 N at a mean 2.04 Å and 4 Si at a mean 2.77 Å", "Voronoi_volume_A3": 12.6}, "guest_off_that_site_A": 2.09, "guest_to_neighbours_A": {"Si": [2.18, 2.2, 2.69], "Ti": [2.45, 2.56], "N": [2.47, 2.83]}, "guest_Voronoi_volume_A3": 14.8, "largest_move_of_the_host_A": 0.77, "guest_Bader_charge_e": -1.48, "segregation_energy_eV": -1.55}}, {"form": "off its site, 1.7 Å from the plane, with one Ti site left empty 2.4 Å away", "such_places_per_nm2": 0.73, "r²SCAN": {"site_without_the_guest": {"neighbours": "3 N at a mean 2.04 Å and 6 Si at a mean 2.90 Å", "Voronoi_volume_A3": 12.9}, "guest_off_that_site_A": 2.38, "guest_to_neighbours_A": {"Si": [2.2, 2.23, 2.26], "Ti": [2.55, 2.7], "N": [2.84, 2.86, 3.37, 3.52]}, "guest_Voronoi_volume_A3": 14.3, "largest_move_of_the_host_A": 0.41, "guest_Bader_charge_e": -1.71, "segregation_energy_eV": -1.55}}, {"form": "in place of Ti, 3.6 Å from the plane", "such_places_per_nm2": 0.73, "r²SCAN": {"site_without_the_guest": {"neighbours": "10 Si at a mean 2.65 Å and 3 Ti at a mean 3.09 Å", "Voronoi_volume_A3": 13.9}, "guest_off_that_site_A": 0.77, "guest_to_neighbours_A": {"Si": [2.22, 2.22, 2.64], "Ti": [2.69, 2.69]}, "guest_Voronoi_volume_A3": 14.5, "largest_move_of_the_host_A": 0.48, "guest_Bader_charge_e": -1.43, "segregation_energy_eV": -1.5}}, {"form": "in place of Ti, 2.4 Å from the plane (the roomiest site)", "such_places_per_nm2": 0.73, "r²SCAN": {"site_without_the_guest": {"neighbours": "9 Si at a mean 2.65 Å and 6 Ti at a mean 3.48 Å", "Voronoi_volume_A3": 14.7}, "guest_off_that_site_A": 1.13, "guest_to_neighbours_A": {"Si": [2.27, 2.34, 2.48, 2.58, 2.83], "Ti": [2.63, 2.72]}, "guest_Voronoi_volume_A3": 15.1, "largest_move_of_the_host_A": 0.69, "guest_Bader_charge_e": -1.33, "segregation_energy_eV": -1.33}}, {"form": "off its site, 1.4 Å from the plane, with one Ti site (the tightest) left empty 2.2 Å away", "such_places_per_nm2": 0.73, "r²SCAN": {"site_without_the_guest": {"neighbours": "3 N at a mean 2.03 Å and 4 Si at a mean 2.74 Å", "Voronoi_volume_A3": 12.3}, "guest_off_that_site_A": 2.24, "guest_to_neighbours_A": {"Si": [2.22, 2.25, 2.39], "N": [2.54, 2.85], "Ti": [2.59, 2.66, 3.2]}, "guest_Voronoi_volume_A3": 14.4, "largest_move_of_the_host_A": 0.68, "guest_Bader_charge_e": -1.45, "segregation_energy_eV": -1.0}}], "lowest_form": {"segregation_energy_eV": {"r²SCAN": -1.88, "PBEsol": -1.41, "RPBE": -1.65}, "agreement": "The methods agree on the sign. In r²SCAN, PBEsol and RPBE the interface binds the guest. They span 0.47 eV, or 25% of the largest."}, "cohesion": {"method": "The cell is parted between its two materials by 13 Å of vacuum, with a dipole correction, and relaxed. The change in the work of separation is the guest's energy on the faces less that in its lowest form at the interface (Rice and Wang's measure), so a positive one strengthens it and a negative one embrittles it. This is ideal brittle parting, with no plasticity, and it matters only as far as the guest gathers there. r²SCAN relaxed 5 of the potential's forms on the faces. The two materials stay joined at the cell's second interface.", "lab_check": "This sort missed its lab check, of the sign of a guest's effect on adhesion. With the guest in the lowest form that counted on either face, r²SCAN (in some cases r²SCAN+rVV10) had the right sign in 12 of 13 cases where it lowers a measured adhesion, and in 6 of 11 where it raises one (3 of 11 before we found values on oxides' faces unsound, and stopped counting them). With the guest kept on the wire's face those were 9 of 13 and 9 of 11. Most of the measurements are loose, and a bare face can be far more reactive than a real one.", "doubts": ["Some of these results are doubtful; see the notes after them."], "with_the_guest_on_the_face_of_the_wire": {"form": "in place of Ti, 1.3 Å beneath the outermost plane of the face of TiSi2, though open to the vacuum", "r²SCAN": {"site_without_the_guest": {"neighbours": "4 Si at a mean 2.56 Å and 3 Ti at a mean 2.79 Å"}, "guest_off_that_site_A": 1.18, "guest_to_neighbours_A": {"Si": [2.31], "Ti": [2.53, 2.56, 2.59, 2.73]}, "largest_move_of_the_host_A": 0.52, "guest_Bader_charge_e": -1.4, "change_in_work_function_eV": -0.03, "segregation_energy_eV": -6.26}, "change_in_work_of_separation_eV_per_guest": {"r²SCAN": -4.38, "PBEsol": -4.64, "RPBE": -4.12}, "at_this_coverage": {"r²SCAN": {"J_m2": -0.51, "percent_of_the_clean_work": -11.8}}, "agreement": "The methods agree on the sign. In r²SCAN, PBEsol and RPBE it lowers the work of this parting, which may not be the easiest. They span 0.52 eV, or 11% of the largest."}, "with_the_guest_on_the_face_of_the_other_material": "No form there counted, so there's no value, though that parting may be the easier one.", "notes_on_the_results": {"doubts": ["Relaxed again without the guest, the host of the form on the TiSi2 ends in another form, 0.17 eV below the clean parted cell in r²SCAN. The guest's energies there count from that host. If it takes that form only once the guest has gone, they're too high by as much.", "In r²SCAN, PBEsol and RPBE, on the faces, the cell without the guest is magnetic, and the guest can change its moments.", "The clean TiSi2 parts more easily within itself, so this isn't where the joint would break, and its own atoms may also gain by staying on the other face.", "So its faces are metastable, and the value of a guest that disturbs them is unsure by up to about 3.9 eV."]}}, "structure": {"about": "The lowest form at the interface, relaxed in r²SCAN, in Å, from the guest outwards. The interface is normal to z.", "cell": [[11.873, 4.132, 0.0], [2.315, 12.397, 0.0], [0.306, 0.094, 21.004]], "atoms": "P 0.00 0.00 0.00; Si 1.47 -0.93 -1.37; Si -1.77 0.12 -1.33; Ti 1.20 1.78 -1.30; Ti 0.81 -2.16 1.02; N 0.97 -0.66 2.29; N -2.03 -0.37 2.11; Si 0.57 2.84 0.94; N -0.26 2.06 2.22; Ti -2.09 -2.01 0.94; Si -0.88 -2.59 -1.50; Si 2.93 1.82 0.54; Si -0.91 3.26 -1.08; Ti -3.43 0.58 0.88; Ti 1.05 0.97 3.34; Si 1.11 0.36 -3.44; Ti -0.62 -1.27 3.36; N -0.70 -2.95 2.06; Si 3.50 0.28 -1.15; Si -1.10 -0.95 -3.44; N 2.57 1.76 2.22; Ti -1.87 1.29 3.22; Ti -1.22 1.77 -3.31; Si -3.77 -1.27 -1.10; Si 1.24 -3.84 -1.22; Si -3.47 2.01 -1.51; Ti 1.17 -2.41 -3.41; Ti 2.32 -1.57 3.43; N 2.24 -3.19 2.11; N -3.26 2.20 2.09; Ti 3.58 -2.39 -1.20; N 3.86 -0.94 2.19; N -0.48 0.34 4.60; Si 3.76 -2.48 1.26; Si 3.20 3.32 -1.42; N 1.29 4.32 1.78; Si 1.21 3.16 -3.50; Si 1.09 4.54 -1.48; Si -2.00 4.51 0.56; N -3.59 -2.71 2.12; Si -3.65 0.25 -3.38; Si -3.08 -3.80 -1.02; Ti -3.47 -1.10 3.42; Ti -0.28 3.69 3.40; Si 3.61 -1.00 -3.40; Ti 0.61 -3.94 3.28; N 0.79 -2.30 4.60; Ti 3.60 1.73 -3.35; N 2.44 0.10 4.62; Ti 3.98 0.80 3.34; N -4.83 -0.19 2.15; Ti 5.23 -0.11 0.94; N -1.66 4.58 2.26; Ti -2.18 -3.69 3.25; Si -1.28 -3.91 -3.51; Ti -5.05 -1.78 0.99; Ti 2.08 -4.94 0.97; Ti -3.55 -2.43 -3.35; N 1.15 2.71 4.59; N -2.09 -2.07 4.61; Ti 2.66 3.43 3.35; Ti -4.57 3.19 0.88; Si -1.14 -5.41 -1.22; Si 0.02 1.14 -5.56; N -1.75 2.92 4.59; N -3.35 0.56 4.60; Si -1.20 4.50 -3.47; Si -0.03 -1.71 -5.57; Si -3.43 3.32 -3.49; Ti -3.16 3.83 3.34; Ti 0.92 -0.63 5.89; Si 4.38 4.08 0.50; Ti -2.38 -0.30 -5.51; N 5.42 1.51 2.13; Ti -4.81 1.48 3.31; Ti 2.37 -0.31 -5.53; Si 2.16 5.60 0.82; Ti -0.34 1.97 5.82; Si 3.56 -3.79 -3.37; Si 5.80 1.59 -1.49; Ti -1.95 -0.39 5.87; N 4.14 4.16 2.22; Si 1.27 -5.11 -3.43; N -2.42 -5.40 2.16; Ti 3.51 -4.18 3.46; N 3.71 -2.52 4.67; Si 2.37 2.42 -5.56; Si -2.42 2.43 -5.56; Si -3.66 -5.35 0.91; N -0.84 -4.67 4.57; Ti -0.70 -3.00 5.83; Ti 2.51 1.75 5.84; N 4.03 2.48 4.60; Si 3.54 4.56 -3.49; Si -2.34 -3.05 -5.58; Si 2.44 -3.04 -5.57; Ti -0.01 3.86 -5.63; Ti 3.50 5.83 -1.30; Ti -5.00 -3.50 3.34; Ti 1.19 5.90 -3.56; N -4.96 -1.84 4.62; N 2.03 -4.90 4.61; N -0.12 5.33 4.60; Ti 3.82 -0.85 5.87; N 5.34 -0.12 4.61; Ti 2.19 -3.24 5.88; Ti -3.23 2.18 5.90; Ti 1.31 6.11 3.32; Si -3.47 -5.13 -3.46; Ti 0.04 -4.46 -5.60; Ti 5.55 3.19 3.33; N 1.01 1.02 7.10; N -4.63 3.13 4.63; N -0.59 -1.35 7.11; Si -4.71 1.11 -5.44; N 2.74 5.10 4.56; N -3.69 -4.45 4.62; Si 4.79 1.08 -5.54; Ti 1.27 4.37 5.85; Ti -3.58 -2.79 5.86; Si -4.78 -1.73 -5.45; Si 4.70 -1.70 -5.54; N -1.85 1.24 7.13; Ti -3.52 -6.47 -1.35; N -5.10 -5.15 1.99; N 2.83 6.70 2.07; Si 5.99 3.23 -3.35; Ti -1.62 4.60 5.85; Ti -4.85 -0.18 5.88; N 2.32 -1.58 7.11; Ti -0.03 -0.26 -7.72; Si -5.97 -3.91 -3.46; Si -5.84 -5.22 -1.27; N -0.23 3.62 7.06; Ti 4.28 5.82 3.35; N -3.46 -1.13 7.12; Ti -3.86 -6.13 3.42; Si 6.22 5.02 -0.70; Si -2.33 1.08 -7.66; Si 2.41 5.23 -5.67; Si -0.06 2.46 -7.72; Si 2.43 1.11 -7.66; Ti 5.42 1.54 5.85; N 0.68 -3.95 7.06; Si -2.37 -1.66 -7.63; N 3.93 0.82 7.10; Si 2.30 -1.70 -7.66; Si 0.02 -3.01 -7.65; Ti 4.78 3.80 -5.52; Ti -4.78 3.86 -5.54; N 2.64 3.43 7.07; Ti 4.13 4.17 5.85; Ti -2.33 -5.43 5.81; N -2.20 -3.73 7.06; Ti -0.45 0.31 8.35; Si -2.40 -5.80 -5.66; Ti -4.73 -4.46 -5.56; Ti 2.43 0.11 8.32; Ti 0.79 -2.28 8.34; N -3.12 3.85 7.13; N -4.73 1.47 7.15; N 5.63 4.88 4.63; Ti 1.17 2.70 8.31; Ti -2.09 -2.10 8.37; Ti -4.73 -0.30 -7.55; Ti 5.95 5.84 -3.28; Ti 2.33 3.81 -7.77; Ti -1.75 2.92 8.31; N 3.56 -4.17 7.14; N 5.20 -1.81 7.14; N 5.75 6.61 2.15; Ti -2.46 3.81 -7.82; Ti 4.73 -0.31 -7.73; Ti -3.40 0.53 8.42; Si -4.85 2.37 -7.52; Ti 2.37 -4.46 -7.76; Si 4.69 2.40 -7.63; Ti -2.33 -4.40 -7.85; Ti 2.88 6.75 5.81; N 1.39 6.03 7.04; Si -0.05 5.32 -7.75; N -5.06 -3.54 7.10; Si -4.70 -2.99 -7.60; Ti -5.89 -6.52 -3.40; Ti -5.21 -5.21 5.91; Si 5.78 7.37 -1.24; Ti 3.70 -2.50 8.37; Ti -6.60 -5.94 3.43; Si 4.78 -2.97 -7.69; Ti -0.82 -4.70 8.25; N 5.53 3.23 7.10; N 0.93 -0.62 9.51; Ti 4.02 2.50 8.32; Si 4.73 6.53 -5.54; Ti -0.08 5.27 8.28; N -5.31 -6.90 4.65; Si -5.98 -7.77 -1.15; Ti -4.96 -1.88 8.35; N 2.54 1.78 9.40; N -0.70 -3.06 9.39; Si 1.14 -0.94 -9.80; Ti 2.03 -4.88 8.38; Ti 5.35 -0.13 8.37; Si -1.23 0.51 -9.85; Ti -4.64 3.15 8.42; Ti 1.26 1.77 -9.88; N 4.24 5.83 7.13; N -3.80 -6.16 7.11; Ti 2.74 5.08 8.35; Ti -3.67 -4.51 8.32; N -0.37 1.95 9.99; Ti -1.17 -2.33 -9.85; N -3.20 2.18 9.43; N -1.96 -0.43 10.02; Si -4.66 -7.18 -5.60; Si -3.49 -1.00 -9.62; N 2.21 -3.21 9.56; N 3.82 -0.75 9.63; Si 4.73 5.17 -7.67; Si 2.31 6.56 -7.81; N -6.90 -7.56 2.19; Si 1.20 -3.45 -9.81; N 1.27 4.32 9.47; Ti -3.65 1.78 -9.68; Si 3.48 0.28 -9.90; N -3.57 -2.89 9.45; Ti 5.76 6.55 5.92; Si -1.36 3.29 -10.06; N -1.48 4.50 9.58; Ti 3.48 -2.36 -9.89; Si -4.81 -5.87 -7.74; N -4.96 -0.25 9.66; Si 1.05 4.60 -9.81; Si 3.65 3.12 -9.82; N 5.42 1.53 9.41; Si -3.65 -3.38 -9.83; N 0.45 -5.56 9.57; N -2.21 -5.44 9.50; Ti 5.61 4.88 8.38; N 4.07 4.16 9.61; Si -4.15 4.25 -9.76; Si -1.18 -5.27 -10.15; Ti -5.93 -2.25 -9.83; Ti -6.80 -7.59 5.89; Ti -5.27 -6.89 8.41; N -5.11 -5.27 9.61; Ti 3.59 5.78 -10.04; Si -5.71 -4.81 -9.75; Si 6.08 4.44 -9.72; Ti -3.65 -6.42 -10.07; N 5.65 6.61 9.55; Si 5.88 6.83 -9.76; N -6.77 -7.50 9.67"}, "run_times": ["relaxations with the learned potential PET-MAD, which propose the guest's sites, 3 runs (96 to 253 atoms): 131 to 1,023 s each on 16 vCPUs (AMD EPYC, Intel Xeon).", "r²SCAN relaxation, 4 runs (96 atoms): 71 to 313 s each on 8 vCPUs (AMD EPYC, Intel Xeon).", "r²SCAN single point, with a search for lower electronic states, in the DFT code, 2 runs (96 atoms): 318 to 1,023 s each on 8 vCPUs (AMD EPYC, Intel Xeon).", "PBEsol stresses of the perfect crystal, for its lattice, in the DFT code (6 atoms): 76 s on 16 vCPUs (AMD EPYC).", "PBEsol single point, with a search for lower electronic states, in the DFT code, 2 runs (96 atoms): 182 to 298 s each on 8 vCPUs (AMD EPYC).", "RPBE stresses of the perfect crystal, for its lattice, in the DFT code (6 atoms): 59 s on 16 vCPUs (AMD EPYC).", "RPBE single point, with a search for lower electronic states, in the DFT code, 2 runs (96 atoms): 148 to 273 s each on 8 vCPUs (AMD EPYC, Intel Xeon).", "r²SCAN relaxation, 8 runs (253 atoms): 21 to 58 s each on one H100.", "r²SCAN relaxation, 19 runs (253 atoms): 319 to 6,424 s each on 16 vCPUs (AMD EPYC, AMD EPYC 9755, Intel Xeon, Intel Xeon 6975P-C, Intel Xeon Platinum 8124M, Intel Xeon Platinum 8488C).", "r²SCAN single point, with a search for lower electronic states, in the DFT code (253 atoms): 1,067 s on 32 vCPUs (AMD EPYC).", "r²SCAN single point, with a search for lower electronic states, in the DFT code, 10 runs (253 atoms): 60 to 163 s each on one H100.", "PBEsol single point, with a search for lower electronic states, in the DFT code, 4 runs (253 atoms): 51 to 105 s each on one H100.", "PBEsol single point, with a search for lower electronic states, in the DFT code (253 atoms): 901 s on 32 vCPUs (Intel Xeon).", "RPBE single point, with a search for lower electronic states, in the DFT code, 4 runs (253 atoms): 43 to 83 s each on one H100.", "RPBE single point, with a search for lower electronic states, in the DFT code (253 atoms): 505 s on 32 vCPUs (AMD EPYC).", "r²SCAN single point, with a search for lower electronic states, in the DFT code, in which at least one calculation stopped for want of memory (253 atoms): 2,854 s on 32 vCPUs (Intel Xeon)."]}